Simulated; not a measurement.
{"formula": "Mn3B7O13F", "space_group": "R3c", "property": "effective masses", "method": {"name": "r²SCAN+U without spin–orbit coupling or phonons, as the bare bands' conductivity masses, averaged over each edge's carriers at 300 K", "program": "The DFT code and BoltzTraP2 26.3.1"}, "notes": ["A carrier's mass is the harmonic mean over directions.", "The distance to the next band is the least at one k-point, among the states within 0.1 eV of the edge.", "The masses are averaged over magnetic domains.", "The moments are held in their order, which a real crystal may have lost at 300 K. Another order, even of nearly the same energy, can halve or double a heavy mass.", "These masses can depend strongly on the U, and with the same U two codes differed by a quarter in one of our tests. Real carriers in such a crystal may hop as small polarons, which are left out.", "Coordinates of k are in the reciprocal axes of the conventional cell.", "The remaining notes are on the crystal's structure and ground state.", "In our tests on oxides of divalent Mn or Ni, the gap in r²SCAN with a U was mostly too narrow, by up to 1.8 eV.", "r²SCAN+U can choose the wrong magnetic order, or give one to a crystal that really has none."], "caution": "Some of these results are doubtful; see the notes after them.", "structure": {"cell": {"a": 8.627, "c": 21.393}, "sites": [["Mn", "18b", 0.0559, 0.527, 0], ["B", "6a", 0, 0, 0.112], ["B", "18b", 0.0057, 0.4995, 0.2595], ["B", "18b", 0.0996, 0.2028, 0.4809], ["O", "6a", 0, 0, 0.4966], ["O", "18b", 0.0008, 0.1588, 0.6145], ["O", "18b", 0.0242, 0.2274, 0.9239], ["O", "18b", 0.0265, 0.4462, 0.6977], ["O", "18b", 0.0729, 0.3771, 0.1379], ["F", "6a", 0, 0, 0.3026]], "relaxed_in": "r²SCAN+U (U = 1.7 eV on Mn)", "starting_structure": "a guess, made by putting other elements into another crystal's structure, and relaxing or resizing it with learned potentials"}, "values": {"electron_mass_mₑ": 0.92, "electron_masses_by_direction_mₑ": {"in the ab plane": 0.91, "along c": 0.93}, "electron_density_of_states_mass_mₑ": 0.88, "effective_density_of_conduction_states_at_300_K_per_cm3": 2.1e+19, "conduction_bottom_at": "Γ", "distance_to_the_next_conduction_band_of_its_spin_eV": 0.75, "hole_mass_mₑ": 21, "hole_masses_by_direction_mₑ": {"in the ab plane": 17, "along c": 40}, "hole_density_of_states_mass_mₑ": 12, "effective_density_of_valence_states_at_300_K_per_cm3": 1.1e+21, "valence_top_at": "zone-boundary point k = (0, 0.5, 1)", "distance_to_the_next_valence_band_of_its_spin_eV": 0.0}, "ground_state": {"method": "r²SCAN+U", "program": "dft", "energy_above_hull_meV_per_atom": 0, "magnetic_order": "antiferromagnetic", "kind_of_order_is_decided_in_this_method": false}, "notes_on_the_results": {"notes": ["The remaining notes are on the crystal's structure and ground state.", "The magnetic order is undecided, since the lowest states are too close to rank with confidence.", "The gap depends on the order: in r²SCAN+U and on the same k-points, another state, with a net moment of 5.0 μB per formula unit, has a gap that is 0.14 eV narrower."], "on_the_method": {"known_error": "We have no test on magnets or on bands as narrow as its holes', whose masses depend strongly on the functional and the U, and whose real carriers often hop as small polarons."}}, "run_times": {"this_property": ["r²SCAN+U single point with band energies, 5 runs (48 atoms, 108 k-points, spin-polarised): from 3.0 min (bands at 63 k-points) to 8.5 min (bands at 320 k-points) on 16 vCPUs (AMD EPYC), summing to 30 min.", "BoltzTraP2, band interpolation and Boltzmann transport (48 atoms, 8 bands, 578 irreducible k-points): 6 s on 4 vCPUs (Intel Xeon).", "Together these used 8.0 vCPU-hours."]}}